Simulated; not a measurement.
{"formula": "MnFeRuGe", "space_group": "F-43m", "property": "Mössbauer parameters", "of": {"nucleus": "99Ru"}, "method": {"name": "r²SCAN", "program": "dft", "known_error": "In our tests its isomer shifts missed 11 measured ones by 0.06 mm/s on average, of a range of 1.9."}, "notes": ["The parameters are for atoms at rest. Velocities are for the γ ray of 89.4 keV. The coupling is eQVzz, for the excited level's tabulated quadrupole moment Q of +231 mb (Stone, IAEA, INDC(NDS)-0833, 2021).", "The hyperfine field rests on the calculated magnetic order, leaves out its orbital and dipolar parts, which can be as large, and isn't given as a value. In our tests on two oxides, with parallel spins, it was 0.9 and 2.9 times the measured one.", "The isomer shift is against Ru metal, from the density at the nucleus by a straight line that is fitted to the measured shifts of 11 sites. Four of those are complex ions, which we calculated in salts of our own choice. We haven't compared this nucleus's calculated couplings with measured ones.", "The gradients are those of the magnetic state, whose order, uneven filling of the orbitals or slight distortion can give a site a gradient or an asymmetry that the structure's symmetry forbids.", "The remaining notes are on the crystal's structure and ground state.", "r²SCAN puts the magnetic metals Cr, Fe and Co too low in energy beside many of their compounds, so one that has been made can seem unstable, most of all where that element is among its competing phases.", "r²SCAN can give a metal moments that are too large, or that the real one lacks, and can choose the wrong order."], "caution": "The crystal's structure or ground state is in some doubt; see the notes after the results.", "structure": {"cell": {"a": 5.892}, "sites": [["Mn", "4a", 0, 0, 0], ["Fe", "4c", 0.25, 0.25, 0.25], ["Ru", "4d", 0.75, 0.75, 0.75], ["Ge", "4b", 0.5, 0.5, 0.5]], "relaxed_in": "r²SCAN", "starting_structure": "a calculated one from the Open Quantum Materials Database"}, "values": {"sites": {"Ru": {"isomer_shift_mm_per_s": -0.33, "quadrupole_coupling_mm_per_s": 0.06, "Vzz_1e21_V_per_m2": 0.78, "asymmetry": 0, "Vzz_axis": "along ⟨111⟩ (along its bonds to Ge and Mn)", "contact_hyperfine_field_T": null}}}, "ground_state": {"method": "r²SCAN", "program": "dft", "energy_above_hull_meV_per_atom": 92, "magnetic_order": "antiferromagnetic"}, "notes_on_the_results": {"notes": ["At Ru the calculation gives a contact hyperfine field of size 7.7 T.", "By Löwdin's projections, Ru's d orbitals hold 7.59 electrons, and dxy + dx²−y² − (dxz + dyz)/2 − dz² is +0.06, with z along the axis of Vzz. These counts move charge from anions to cations, so they compare only between sites with like neighbours, and to about 0.03 electron. A positive imbalance makes Vzz more positive, but uneven p orbitals, which aren't counted, often outweigh it.", "The structure's symmetry would allow no gradient at Ru, but the magnetic order, or a distortion too slight to be shown, breaks that symmetry.", "The remaining notes are on the crystal's structure and ground state.", "In its magnetic order, a distortion strains the crystal by up to 1.3% and shifts atoms by up to 0.04 Å, which is averaged out in the structure that is given."]}, "run_times": {"this_property": ["r²SCAN single point with electric field gradients, 2 runs (8 atoms, spin-polarised): 47 s (2,025 k-points) and 65 s (4,000 k-points) on 16 vCPUs (AMD EPYC).", "r²SCAN single point (8 atoms, 864 k-points, spin-polarised): 77 s on 4 vCPUs (AMD EPYC).", "Together these used 35 vCPU-minutes."]}}